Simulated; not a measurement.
{"property": "migration barrier of a dopant or an impurity", "host": "GeO2", "host_structure": "rutile", "guest": "Ca", "defect": "interstitial Ca", "charge": 2, "unpaired_electrons": 0, "choice_of_charge": "Only this charge was tried. It needn't be the stable one at a given Fermi level.", "definition": "The highest point of the lowest path that was found on which the guest can travel without end in at least one direction, counted from the defect's lowest form (a form is a relaxed local minimum), at a fixed charge and spin. As for diffusion in equilibrium, the path needn't pass through that form, though a guest that starts there has to get out of it first. The guest may take a host atom's site while that atom stays beside it (within 3.3 Å for the lowest form, unless the path has a lower one, and about 4.7 Å on the way, or 0.3 Å more in the larger cell). It leaves out the energy to form the defect, and any trapping at others.", "method": "Plane-wave PAW DFT in our DFT code, on the host's r²SCAN lattice, with the supercell fixed and all atoms free. Forms were relaxed from many starts and joined by climbing-image elastic bands, in r²SCAN at 420 eV, in 96 sites with one mean-value k-point. The search then went on from its low forms and hops in 288 sites with one mean-value k-point. In all it took 79 relaxations and 48 bands in r²SCAN. r²SCAN's barrier is from single points on the deciding structures, at 520 eV with 2×2×2 k-points. HSE06's adds to each of those the change from r²SCAN to HSE06 in the 96-site cell, where both relaxed the forms and the bands. HSE06 had no search of its own. The barrier has no spin polarisation. Single points at 420 eV, with the searches' k-points, then tested the lowest form and the highest saddle against r²SCAN's triplet and, if that lay under 2.5 eV above, against a start with opposite spins. Warnings about magnetism can come from those. A charged cell has a uniform background, and no correction, which would nearly cancel in a barrier. There is no zero-point, thermal, spin–orbit or added dispersion term.", "known_errors": "Against measured barriers of interstitials, r²SCAN missed 13 in covalent semiconductors, mostly silicon, by 0.11 eV on average (at worst 0.75 too low); 5 of H, Li and He in TiO₂, SnO₂ and In₂O₃ by 0.42 eV on average (at worst 1.15 too low); and 10 loosely measured ones, most in nitrides, by 0.43 eV on average (at worst 1.15 too low). HSE06 did about as well. None was of a halogen or in HfO₂, ZrO₂ or Al₂O₃, and a measured barrier can include trapping or be along a harder direction. The search can miss a lower form or path. A second one, with other random starts and twice the effort, moved 3 of 97 barriers by over 0.1 eV. VASP, on the same structures, came within 0.02 eV of 18 r²SCAN barriers of closed-shell defects in hosts with a gap, on average, and 0.11 at worst.", "migration_barrier_eV": {"r2SCAN": 0.27, "HSE06": 0.35}, "r2SCAN_barrier_is_for_travel": "along [0 0 1]", "directions": {"about": "These are r²SCAN's as relaxed, and those by extent count from form A. Directions and planes are in the conventional cell, and stand for their equivalents, which together may span more dimensions than one path does. All but the lowest had a lighter search, and so are upper bounds.", "r2SCAN_barriers_by_extent_of_travel_eV": {"along [0 0 1]": 0.27, "in all three dimensions": 1.15}}, "path": {"about": "Structures and energies here are r²SCAN's as relaxed, before the final single points, and energies count from form A. A letter stands for all of a form's copies by symmetry, and a hop may be taken either way. Up to five of the lowest forms are listed, with those on the path. Other atoms than those named may lie well off their sites.", "forms": {"A": {"r2SCAN_energy_eV": 0.0, "is": "Ca 0.8 Å from a site of Ge, with a displaced Ge atom 2.8 Å from it. Nearest to the guest are 3 O at 2.01 to 2.03 Å and 4 O at 2.44 to 2.46 Å."}, "B": {"r2SCAN_energy_eV": 0.14, "is": "Ca between the sites. Nearest to the guest are 4 O at 2.06 Å and 4 O at 2.54 Å."}, "C": {"r2SCAN_energy_eV": 0.54, "is": "Ca 0.4 Å from a site of Ge, with a displaced Ge atom 3.0 Å from it. Nearest to the guest are 6 O at 2.04 to 2.29 Å."}}, "hops": [{"hop": 1, "between": ["B", "B"], "largest_moves": "Ca by 1.4 Å", "r2SCAN_energies_along_it_eV": [0.14, 0.21, 0.27, 0.21, 0.14], "is_the_highest": true}], "a_sequence_of_hops_that_repeats": [1], "at_the_highest_saddle": "Nearest to the guest are 6 O at 2.04 to 2.17 Å.", "r2SCAN_top_of_the_lowest_path_found_that_passes_through_A_as_relaxed_eV": 0.97}, "r2SCAN_as_relaxed_by_sites_in_the_supercell_eV": {"96": 0.35, "288": 0.27, "96, for the larger cell's form and saddle": 0.35}, "structures": {"about": "The cells are the host's r²SCAN ones. The atoms are those within 4.5 Å of the guest, in Å from it, as r²SCAN relaxed them. The saddle needn't lie beside the lowest form.", "space_group": "P4_2/mnm (136)", "conventional_cell_ang": [[4.41, 0.0, 0.0], [0.0, 4.41, 0.0], [0.0, 0.0, 2.87]], "supercell_ang": [[8.821, 8.821, 8.609], [8.821, -8.821, -8.609], [-8.821, 8.821, -8.609]], "lowest_form": ["Ca 0.00 0.00 0.00", "O -1.91 0.63 0.00", "O 0.95 0.11 -1.79", "O 0.95 0.11 1.79", "O -0.98 -1.77 1.37", "O -0.98 -1.77 -1.37", "O 1.37 -2.04 0.00", "O 1.14 2.18 0.00", "Ge -0.23 -2.76 0.00", "O 2.92 0.59 0.00", "Ge 2.13 1.48 1.50", "Ge 2.13 1.48 -1.50", "Ge -0.12 -0.74 2.91", "Ge -0.12 -0.74 -2.91", "Ge -2.51 1.51 1.43", "Ge -2.51 1.51 -1.43", "O -1.55 0.54 2.82", "O -1.55 0.54 -2.82", "O -1.03 2.76 1.43", "O -1.03 2.76 -1.43", "Ge -0.19 3.64 0.00", "O 1.21 -2.17 2.85", "O 1.21 -2.17 -2.85", "O -3.30 -2.07 0.00", "O 1.24 2.37 2.91", "O 1.24 2.37 -2.91", "Ge 2.25 -2.93 1.48", "Ge 2.25 -2.93 -1.48", "O 3.46 -1.57 1.45", "O 3.46 -1.57 -1.45", "O -3.85 0.14 1.46", "O -3.85 0.14 -1.46", "O -3.34 2.43 0.00", "Ge -2.57 -2.92 -1.49", "Ge -2.57 -2.92 1.49", "O -1.65 -3.84 0.00", "O 3.05 0.69 -2.94", "O 3.05 0.69 2.94", "Ge 4.32 -0.70 0.00", "O 0.56 -4.18 1.28", "O 0.56 -4.18 -1.28", "O 0.70 0.10 4.36", "O 0.70 0.10 -4.36"], "highest_saddle": ["Ca 0.00 0.00 0.00", "O 1.05 1.75 0.00", "O -1.05 -1.75 0.00", "O 1.48 -0.84 1.35", "O -1.48 0.84 1.35", "O 1.48 -0.84 -1.36", "O -1.48 0.84 -1.36", "Ge 2.63 -0.07 0.00", "Ge -2.63 0.07 0.00", "Ge 0.08 2.47 1.44", "Ge -0.08 -2.47 1.44", "Ge 0.08 2.47 -1.44", "Ge -0.08 -2.47 -1.44", "O -0.85 -1.38 2.78", "O 0.85 1.38 2.78", "O 0.85 1.38 -2.78", "O -0.85 -1.38 -2.78", "O -0.89 3.15 0.00", "O 0.89 -3.15 0.00", "O 3.16 0.88 1.44", "O -3.16 -0.88 1.44", "O 3.16 0.88 -1.44", "O -3.16 -0.88 -1.44", "Ge 2.23 -0.01 2.84", "Ge -2.23 0.01 2.84", "Ge -2.23 0.01 -2.84", "Ge 2.23 -0.01 -2.84", "O -3.70 1.45 0.00", "O 3.70 -1.45 0.00", "O 1.39 3.72 1.45", "O -1.39 -3.72 1.45", "O 1.39 3.72 -1.45", "O -1.39 -3.72 -1.45", "O -0.87 3.09 2.86", "O 0.87 -3.09 2.86", "O -0.87 3.09 -2.86", "O 0.87 -3.09 -2.86"]}, "warnings_in_any_run_including_those_set_aside": {"cutoff_below_recommended": "The cutoff of 420 eV is below the recommended 500 eV.", "neb_end_point": "The last end point is at least 0.623 eV higher than another geometry on the same side of the energy maximum, so the barrier from this end point is underestimated.", "lost_moment": "An atom or the cell lost its initial magnetic moment."}, "run_times": ["a first look at one charge, with several r²SCAN relaxations side by side, in our DFT code (97 atoms): 206 s on 16 vCPUs (AMD EPYC).", "a stretch of the search, which is many r²SCAN relaxations and elastic bands, in our DFT code, 2 runs (97 to 289 atoms): 4,574 to 4,721 s each on 16 vCPUs (AMD EPYC).", "r²SCAN single point, in our DFT code, 2 runs (97 atoms): 14 to 18 s each on 16 vCPUs (AMD EPYC).", "r²SCAN single point, at the higher cutoff and on the finer mesh, in our DFT code, 3 runs (289 atoms): 338 to 374 s each on 16 vCPUs (AMD EPYC).", "relaxations in r²SCAN and then in HSE06, in our DFT code, 2 runs (97 atoms): 65 to 84 s each on 16 vCPUs (AMD EPYC).", "elastic bands in r²SCAN and then in HSE06, with their ends' relaxations, in our DFT code (97 atoms): 346 s on 16 vCPUs (AMD EPYC).", "HSE06 single point, in our DFT code (97 atoms): 49 s on 16 vCPUs (AMD EPYC).", "r²SCAN single points that test a closed shell against spin-polarised states, in our DFT code, 3 runs (97 to 289 atoms): 39 to 298 s each on 16 vCPUs (AMD EPYC)."]}